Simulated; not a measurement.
{"fragment": "CH3OH", "formula": "CH4O", "covered_by": "(Cp)*, 3 in the cell, or 1.9 a nm²", "abbreviations": {"Cp": "cyclopentadienyl, C5H5"}, "face": "Ru(0001)", "about": "Part of a network of reactions for the thermal atomic layer deposition of Ru on itself. The slab was cut from the crystal at rev-vdW-DF2's lattice (a = 2.711, c = 4.276 Å), and is 6.4 Å thick, with its lowest 50% of atoms held. In rev-vdW-DF2's tests of this slab with Cl, CO and an adatom, a finer k-mesh than the energies' moved an energy of adsorption by up to 0.01 eV (0.5%), a wider cell (where the site was the same) by 0.01 eV (0.6%), and more held layers by 0.07 eV (3.3%), where the percentages are of those energies' mean size.", "method": "Plane-wave PAW DFT in our DFT code. rev-vdW-DF2 made the structures and vibrations, from starts that learned potentials proposed, and r²SCAN+rVV10, optB88-vdW and RPBE are single points on those structures. optB88-vdW is close kin to rev-vdW-DF2, so their agreement shows little. RPBE has no dispersion, so it binds large fragments too weakly, to the slab and to each other. A star marks what is adsorbed. Energies are electronic, with no zero-point energy unless they say so. PET-MAD ran with D3 dispersion. The slab is Ru100, with its lowest 50 atoms held, in a cell of 1.59 nm² by 25 Å, with a dipole correction. Its k-mesh is 2×2 shifted for structures and 3×3 shifted for energies, which are extrapolated from a Gaussian smearing of 0.2 eV. Each energy had a search for lower electronic states. rev-vdW-DF2's also tested for a magnet, and the other methods have spin only where it found one. In a bond or a structure the slab's atoms are marked (s) and the layer's (l), and z is from the slab's highest atom under the layer alone. Atoms count as bonded within 1.22 times the sum of their covalent radii plus 0.1 Å, and hollows of different stacking aren't told apart. Wavenumbers are with the slab held still, so by the reduced mass the stretch of a bond to one of its atoms is too low, by up to about half where that atom is much the lighter. The layer is held still too, so the stretch of a heavy atom's bond to one of its light atoms can be several times too low. The layer's copies are spectators, and whatever the equation names is added to them. Every structure has that same count, which stay whole on the slab but are arranged anew, and its energy is taken against the layer alone, as its own search arranged it, which needn't be the lowest way. What is added can squeeze the spectators into the rest of a small cell, which can cost more than on a wide face at this coverage. Only a metal atom that is added, bare or in a complex, may bond to spectators, and not if one of its ligands is their like. Any other bond to one counts as another species, and so as another step. Whether such a layer would form, or last at a process's temperature, isn't tested here.", "the_layer_alone_in_rev-vdW-DF2": {"copies_by_their_bonds": {"C to 1 Ru (×5)": 3}}, "known_errors": ["Against 9 binding energies of H, O and small molecules on Ru, Rh and Ir, derived from measurements, the mean absolute error was 0.33 eV (29% of the mean size) in rev-vdW-DF2, 0.49 (43%) in r²SCAN+rVV10, 0.33 (29%) in optB88-vdW and 0.29 (25%) in RPBE. In rev-vdW-DF2, all of them were too strong. RPBE's error is mostly that of NH₃ and two alkanes, which it binds too weakly or not at all. In rev-vdW-DF2, 7 differences between them of over 0.2 eV (0.61 on average) were 25% off, and 100% had the right sign. So rev-vdW-DF2 missed our pass mark (0.2 eV and 25%, with differences under 50% off and 85% right in sign). Trends between faces are barely tested. No measured case had a halogen, a precursor or a large ligand, or was on Mo or a compound.", "That check is of clean faces. Among spectators only two values were checked, water's binding among O on Ru and CO's barrier to burning among O on Rh (with 0.44 of a layer, against the measured 0.5), and the mean absolute error was 0.18 eV (20% of the mean size) in rev-vdW-DF2, 0.33 (37%) in r²SCAN+rVV10, 0.18 (21%) in optB88-vdW and 0.27 (30%) in RPBE. These are too few for a pass.", "A lower arrangement may exist. A fragment that is no step's reactant has seldom had such a start.", "Of 161 random states and tops on covered faces, a search twice as long from another seed found one lower by over 0.1 eV for 29 (18%), by 1.12 eV at most, and only a higher one for 25. It found one for 1 of the 2 that had none.", "In 14 random cases with no spin in the narrower cells, VASP's r²SCAN+rVV10 gave the saddles' heights over their two ends within 0.008 eV of this program's on average (1.0% of their mean size), and 0.04 eV at worst."], "search": "The learned potential PET-MAD relaxed 56 starts, and then 32 changes to the lowest. Another learned potential relaxed the lowest again. DFT relaxed 4 of the proposed structures.", "reaction": "CH3OH(g) → CH3OH*", "its_energy_eV": {"covered": {"rev-vdW-DF2": -0.6, "r²SCAN+rVV10": -0.76, "optB88-vdW": -0.62, "RPBE": 0.24, "range": "1.00 eV, 180% of their mean size (0.16 eV without RPBE)", "signs": "differ, but only by RPBE's"}, "clean": {"rev-vdW-DF2": -0.76, "r²SCAN+rVV10": -0.92, "optB88-vdW": -0.78, "RPBE": -0.12}}, "rise_from_the_clean_face_eV": {"rev-vdW-DF2": 0.16, "r²SCAN+rVV10": 0.16, "optB88-vdW": 0.16, "RPBE": 0.36, "range": "0.20 eV, 95% of their mean size (0.00 eV without RPBE)", "signs": "agree"}, "in_rev-vdW-DF2": {"bonded": "O to 1 Ru", "bonded_on_the_clean_face": "O to 1 Ru", "bonds_to_the_slab_Å": {"O5–Ru(s)": [2.3]}, "own_bonds_Å": {"C1–H2": 1.1, "C1–H3": 1.1, "C1–H4": 1.1, "C1–O5": 1.44, "O5–H6": 0.98}, "bader_charge_e": -0.02, "bader_charges_e": {"C1": 0.45, "H2": 0.01, "H3": 0.02, "H4": 0.02, "O5": -1.06, "H6": 0.54}, "work_function_eV": {"the_layer_alone": 3.97, "with_it": 3.73}, "wavenumbers_cm-1": "71 80 98 165 186 245 504 960 1035 1124 1289 1397 1423 1436 2894 2977 3029 3428", "to_the_nearest_spectators_Å": ["H4–H(l) 2.53", "O5–H(l) 3.29", "H3–H(l) 3.84"], "structure_Å": "C1 0.00 0.00 3.08; H2 -0.34 -0.04 4.12; H3 0.08 1.05 2.74; H4 0.98 -0.49 2.98; O5 -0.91 -0.75 2.24; H6 -1.79 -0.31 2.24; Ru(s) -0.69 -0.69 -0.05; H(l) 3.41 -1.00 2.52; H(l) -0.37 -3.98 2.49; H(l) -0.35 4.84 2.33"}, "notes": ["Some of the clean face's values are from a cell of another width."], "run_times": ["a search for a fragment's layers with the learned potential PET-MAD (180 atoms): 3,117 s on 16 vCPUs (AMD EPYC).", "anneals by molecular dynamics, and relaxations with a learned potential, and not DFT (130 atoms): 112 s on one shared H100.", "relaxations with a learned potential, and not DFT, 2 runs (130 to 136 atoms): 1 s each on one shared H100.", "rev-vdW-DF2 relaxation of a slab in our DFT code, 8 runs (130 to 136 atoms): 353 to 1,092 s each on 16 vCPUs (AMD EPYC).", "rev-vdW-DF2 single point on a slab in our DFT code, with a search for lower electronic states, 3 runs (130 to 136 atoms): 96 to 1,481 s each on 16 vCPUs (AMD EPYC).", "a search for a fragment's poses with the learned potential PET-MAD (106 atoms): 218 s on 16 vCPUs (AMD EPYC).", "a search for a fragment's poses among spectators with the learned potential PET-MAD (136 atoms): 586 s on 16 vCPUs (AMD EPYC).", "r²SCAN+rVV10 single point on a slab in our DFT code, with a search for lower electronic states, 2 runs (130 to 136 atoms): 489 to 556 s each on 16 vCPUs (AMD EPYC, Intel Xeon).", "optB88-vdW single point on a slab in our DFT code, with a search for lower electronic states, 2 runs (130 to 136 atoms): 99 to 166 s each on 16 vCPUs (AMD EPYC).", "RPBE single point on a slab in our DFT code, with a search for lower electronic states, 2 runs (130 to 136 atoms): 92 to 144 s each on 16 vCPUs (AMD EPYC).", "rev-vdW-DF2 force constants of an adsorbate by finite differences in our DFT code (136 atoms): 1,891 s on 16 vCPUs (AMD EPYC)."]}